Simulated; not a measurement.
{"formula": "Mg7Al22O40", "space_group": "Cm", "property": "Bader charges", "method": {"name": "r²SCAN, with Bader's analysis of the density", "program": "our DFT code", "known_error": "In our tests on over 100 crystals, our DFT code's and VASP's mean charges of an element differed by 0.01 e in the median, and by about 0.3 e at most, in perchlorates, where our DFT code's match a calculation with all the electrons."}, "notes": ["A Bader charge is not an oxidation state: in a salt it's usually smaller, and in an alloy it also counts how the atoms share the space.", "Our own script averages the atoms' charges, and gives any maximum of the density on a bond between two like atoms of a non-metal or metalloid to those atoms.", "The remaining notes are on the crystal's structure and ground state.", "The gap in r²SCAN is typically 20 to 30% too narrow, by our tests."], "values": {"mean_charges_e": {"Mg": 1.74, "Al": 2.58, "O": -1.72}, "mean_basin_volumes_Å3": {"Mg": 4.7, "Al": 3.3, "O": 13.5}}, "structure": {"cell": {"a": 9.82, "b": 5.678, "c": 23.395, "beta": 98.23}, "sites": [["Mg", "2a", 0, 0, 0], ["Mg", "2a", 0.0557, 0, 0.1555], ["Mg", "2a", 0.1253, 0, 0.8774], ["Mg", "2a", 0.2491, 0, 0.7523], ["Mg", "2a", 0.4055, 0, 0.2057], ["Mg", "2a", 0.6557, 0, 0.9549], ["Mg", "2a", 0.7177, 0, 0.6749], ["Al", "2a", 0.1438, 0, 0.3868], ["Al", "2a", 0.1829, 0, 0.5999], ["Al", "2a", 0.3281, 0, 0.9783], ["Al", "2a", 0.4617, 0, 0.3589], ["Al", "2a", 0.5039, 0, 0.5732], ["Al", "2a", 0.5293, 0, 0.08], ["Al", "2a", 0.5886, 0, 0.7994], ["Al", "2a", 0.7308, 0, 0.1802], ["Al", "2a", 0.8008, 0, 0.4087], ["Al", "2a", 0.853, 0, 0.5509], ["Al", "2a", 0.918, 0, 0.774], ["Al", "2a", 0.9313, 0, 0.2822], ["Al", "4b", 0.0751, 0.2511, 0.4801], ["Al", "4b", 0.1819, 0.2521, 0.2818], ["Al", "4b", 0.2797, 0.249, 0.0797], ["Al", "4b", 0.3724, 0.2452, 0.8781], ["Al", "4b", 0.4668, 0.2542, 0.6763], ["O", "2a", 0.0531, 0, 0.7219], ["O", "2a", 0.0862, 0, 0.242], ["O", "2a", 0.1587, 0, 0.5241], ["O", "2a", 0.196, 0, 0.0334], ["O", "2a", 0.2739, 0, 0.3307], ["O", "2a", 0.2851, 0, 0.835], ["O", "2a", 0.3772, 0, 0.1233], ["O", "2a", 0.3719, 0, 0.6268], ["O", "2a", 0.4621, 0, 0.9262], ["O", "2a", 0.4906, 0, 0.4329], ["O", "2a", 0.5584, 0, 0.7213], ["O", "2a", 0.6011, 0, 0.2359], ["O", "2a", 0.6645, 0, 0.5272], ["O", "2a", 0.6827, 0, 0.0396], ["O", "2a", 0.7746, 0, 0.8254], ["O", "2a", 0.7809, 0, 0.3285], ["O", "2a", 0.862, 0, 0.1298], ["O", "2a", 0.8755, 0, 0.6279], ["O", "2a", 0.9608, 0, 0.9163], ["O", "2a", 0.9872, 0, 0.4287], ["O", "4b", 0.0106, 0.2405, 0.8244], ["O", "4b", 0.0349, 0.2359, 0.3286], ["O", "4b", 0.1037, 0.2604, 0.626], ["O", "4b", 0.1392, 0.2774, 0.1298], ["O", "4b", 0.2119, 0.2508, 0.4273], ["O", "4b", 0.2424, 0.2292, 0.9293], ["O", "4b", 0.3236, 0.2777, 0.2362], ["O", "4b", 0.3335, 0.2712, 0.7236], ["O", "4b", 0.4231, 0.2243, 0.034], ["O", "4b", 0.4352, 0.248, 0.5275]], "relaxed_in": "r²SCAN", "starting_structure": "a calculated one from the Materials Project"}, "ground_state": {"method": "r²SCAN", "program": "our DFT code", "energy_above_hull_meV_per_atom": 41, "magnetic_order": "none"}, "run_times": {"this_property": ["Our DFT code, r²SCAN single point with Bader charges (69 atoms, 64 k-points): 46 s on 16 vCPUs (AMD EPYC)."]}}